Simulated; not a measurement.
{"formula": "Na6PdF8", "space_group": "Fm-3m", "property": "magnetic ordering temperature, exchange couplings and magnons", "method": {"name": "r²SCAN fit to collinear orders' energies, with a classical Monte Carlo", "program": "The DFT code and UppASD 6.0.2", "known_error": "On insulators in our tests, it came within a quarter of the measured ordering temperature for 8 of 17, and was mostly too high."}, "notes": ["These values belong to the calculated collinear order, which may well not be the real one, and another order would have others.", "The couplings are from the energies of collinear orders, with the relaxed crystal held. 4 runs were made, in cells of up to 30 atoms. The k-meshes have 36 points.", "They are fitted to E = −Σ J e·e over pairs of unit vectors, so a positive J favours parallel spins. There are 2 couplings, out to 9.2 Å, which take in those of longer bonds. They have as many terms as there are energies, so nothing tests the fit.", "The model leaves out anisotropy, which can hold a collinear order against a small gain.", "The Curie–Weiss temperature is much rougher than an ordering temperature, and can have the wrong sign where couplings compete.", "A coupling's neighbours are the number of such pairs that an atom of its first site has, on average.", "With the same couplings, quantum spins S would have mean-field and Curie–Weiss temperatures (S + 1)/S times as large as these classical ones.", "The remaining notes are on the crystal's structure and ground state.", "r²SCAN can choose the wrong magnetic order, or give one to a crystal that really has none."], "caution": "The crystal's structure or ground state is in some doubt; see the notes after the results.", "values": {"neel_temperature_K": null, "mean_field_temperature_K": null, "curie_weiss_temperature_K": -8.3, "model_keeps_the_order": false, "magnon_bandwidth_meV": null, "mean_spins_with_what_they_induce_μB": {"Pd": 2.0}, "chief_couplings": [{"pair": "Pd–Pd", "distance_Å": 6.54, "neighbours": 12, "spins": "67% opposed", "J_meV": -0.18}, {"pair": "Pd–Pd", "distance_Å": 9.24, "neighbours": 6, "spins": "parallel", "J_meV": 0.0}]}, "structure": {"cell": {"a": 9.243}, "sites": [["Na", "24d", 0, 0.25, 0.25], ["Pd", "4a", 0, 0, 0], ["F", "8c", 0.25, 0.25, 0.25], ["F", "24e", 0.2347, 0, 0]], "relaxed_in": "r²SCAN", "starting_structure": "a calculated one from the Alexandria database"}, "ground_state": {"method": "r²SCAN", "program": "dft", "energy_above_hull_meV_per_atom": 19, "magnetic_order": "antiferromagnetic"}, "notes_on_the_results": {"notes": ["All of one atom's couplings add up to: Pd +0.70 meV. In such a sum each counts as positive where it favours this order. In the model, parallel spins lie 1.4 meV per spin above this order, with the structure held.", "Cooled in UppASD, the model ends in another collinear order, under 0.01 meV per spin below this order. That gain is 1.1% of the cooled state's energy. In that state the Pd–Pd pairs at 6.54 Å that are opposed in this order have a mean cosine of −0.50, and the Pd–Pd pairs at 6.54 Å that are parallel in this order have a mean cosine of 0.00.", "In a classical Monte Carlo (UppASD) the cooled state orders at 0.94 K, against 2.7 K in mean field. Since that state isn't the collinear order that was calculated, neither of its temperatures is given as a value.", "The remaining notes are on the crystal's structure and ground state.", "Without a U, the gap in r²SCAN of a compound with moments on an open d shell can be several times too narrow."]}, "run_times": {"this_property": ["r²SCAN single point, 4 runs (30 atoms, 36 k-points, spin-polarised): 25 to 35 s each on 4 vCPUs (Intel Xeon), summing to 1.9 min.", "UppASD, classical Heisenberg Monte Carlo temperature scan with the model's ground state (2 spins and 18 couplings per cell, supercells of some thousands of spins): 39 s on 16 vCPUs (Intel Xeon).", "Together these used 18 vCPU-minutes."]}}